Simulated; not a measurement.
{"film": "amorphous In–Ga–Zn oxide (In:Ga:Zn = 5:1:6)", "defect": "a proton", "series": "Protons in whole cells of amorphous In–Ga–Zn oxides, from film to film", "method": "Plane-wave PAW DFT in our DFT code, at the one k-point (¼, ¼, ¼) and at the film's own fixed lattice. r²SCAN found the structures, with the middle of a smooth cutoff at 330 eV in the searches and then at 540 eV. HSE06, DD-PBE0 and HISS are single points at those structures, at 510 eV. DD-PBE0 has 1/ε∞ = 0.256 of exact exchange, by the film's calculated ε∞, and HISS is a double range-separated hybrid. An even number of electrons was relaxed without spin, and then tested for a lower magnetic state in r²SCAN, but not in the hybrids. \"HSE06, relaxed\" has each structure converged again in HSE06. The search alone was at the k-point (½, ½, ½). A site is named by the metals about its O in the perfect film. The proton was relaxed from three starts on every O, and from more on the lower ones, with no anneal of the film. The hydride was relaxed in holes throughout the cell, and again about the lowest. A minimum or a hop wasn't kept if its atoms that move over 0.5 Å are 20 or more, and form a chain across the cell, and so join their own images. A glass can relax for good when it's disturbed. So at low or limiting minima the defect was undone and the film relaxed, and any gain of over 0.05 eV was added back there, and at each minimum that is nearer to that film than to the first. That test can miss a gain, so a low site may still owe some of its depth to one. It can also find a gain that a form hadn't taken, which puts that form too high. At −1, H was also searched throughout the cell as a hydroxyl beside two electrons that metals trap, mostly by drawing two metals together as the O between them made way. That search was at (¼, ¼, ¼), and passed over any form whose undoing left the glass itself lower. Each such form has its own correction for images. It had no hops, so how fast it arises is unknown. Hops between those minima were then tried in rounds, the likeliest to carry the flow first, by nudged elastic bands or from guessed saddles, and each saddle was converged and relaxed down both sides. It gets the lesser of their gains, and lies no lower than either. A converged elastic band also joins its own ends, at its top, and a low one that failed to was run longer, with twice the images. A band can step over a narrow saddle or a gain, or pass through a minimum or a hop that spans the cell, and so may join its ends too low. The search paired only minima whose O lie within 3.5 Å in the perfect film, and tried at most two hops between two O. But the film can shift two O together, so a last stage also allowed pairs whose O lie further apart, and any hop that was guessed to be low. It tried those that were likely to lower the way across, in up to six rounds. The long-range barrier is the top of the lowest way that was found from a site to its own periodic image, over the cell's lowest site, without the zero-point energy. The diffusivity D is that of one defect in equilibrium on the whole periodic network, as the mean of three axes. The search aims at the lowest way in any direction, so D is often that of one channel, which repeats from cell to cell. Rates are from harmonic transition-state theory with quantum modes and no thermal expansion, times Skodje and Truhlar's tunnelling factor for a parabolic barrier. A prefactor is one saddle's rate divided by exp(−barrier/kT), so it includes the zero-point energy, which the barrier leaves out. Every method's rate has r²SCAN's prefactor, in which any other mode within 15 cm⁻¹ of zero counts as 15. The modes are the whole cell's, at the search's settings. A site's share of the time includes its vibrations' free energy, and a rate from the lowest site counts only for that site's share. Only the sites and saddles that matter most were converged at 540 eV, and have their own hybrids and modes. The rest keep the search's energies, moved as those moved on average, though a hybrid can reorder them by a few tenths of an eV. A linear fit of ours, of the hybrids' energies to interatomic distances, then picked any further minima of charge +1 that a hybrid might put under the lowest, and up to three of those were converged too. One was passed over if it lay in another relaxed film, or if its own or a neighbour's undoing showed a gain in r²SCAN, or by that fit one of over half its depth in a hybrid. No value is the fit's. It also picked saddles to converge, where their assumed heights made a hybrid's way across seem too low or too high. A step's free energy is never taken as lower than that of either end. Where unconverged minima more than halved D in that way, the weightiest were converged too. A missed hop would make D too low, and a missed deeper site too high. A real film also has rarer and deeper sites than one cell, and other defects that trap, so fewer defects should move more slowly there. A formation energy has the Fermi level at the same method's conduction edge, with the atoms at rest, counts O from ½O₂ and H from ½H₂, and has Kumagai and Oba's correction for a charge's images, as the mean over the cell's converged structures at that charge. The level is the Fermi level at which the lowest forms that were found at the two charges tie, wherever they lie in the cell. It's counted from that edge, so one in the gap is negative. D at the edge is for the Fermi level at the conduction edge, if the proton freely becomes the cell's lowest hydride or, where that was searched, its lowest hydroxyl beside two trapped electrons, which are assumed not to move. It counts H's own three modes in each. A hydride can in fact hop, which may raise it by several decades where the (+1/−1) level is in the gap, while a lower form at −1 would lower it. In, Ga and Zn count as bonded to O within 2.65, 2.35 and 2.5 Å, and to H within 2.45, 2.2 and 2.25. A bond to O is broken or made if it passes that by 0.15 Å on both sides.", "film's_making": "The film is modelled by 7 cubic, periodic and stoichiometric cells of 162 atoms, with no surface and no hydrogen of their own. A learned potential cooled each from a melt, at 10 K/ps from 1,900 to 700 K, at no pressure. 1 more of this film's cells was dropped for beginning to crystallise. r²SCAN relaxed the cells to zero pressure, though a cube keeps a shear stress of about 1 GPa, and aged them: it put a vacancy (neutral, and +2) or a proton at each O, or a hydride beside each metal atom, relaxed, undid that and relaxed again, and kept any form that was over 0.04 eV lower with no O–O or metal–metal bond. A wider search can still find lower ones. A sputtered or ALD film isn't made so, and its structure may differ.", "known_errors": "In six cells of different compositions, r²SCAN's search went on with more starts at every O and about 70% more hops, but within its limits on which minima it pairs. That moved the barrier by at most 0.04 eV (3%), and D at 300 °C by at most 0.4 of a decade. An anneal by a learned potential, of 32 ps at up to 900 K, then led to a deeper site in two, by 0.12 and 0.18 eV (9 and 15% of the barrier, and about a decade in D), or in all six, by up to 0.5, if changes that span the cell count. In 14 cells the lowest site and the two weightiest saddles were converged again in a cell eight times as large, in r²SCAN at the lower cutoff and with no new search. The heights of 27 saddles moved by 0.12 eV (root mean square; 9% of the mean barrier), and by up to 0.3, while 1 didn't converge. None of those cells was of lowered density. Some of a site's depth in a hybrid may be a gain of the film's that r²SCAN lacks. The remaining tests were of single hops in such films. At the full cutoff and with opposite finite differences, 12 hops' r²SCAN prefactors moved by 0.08 of a decade (root mean square; 20%), but the harmonic approximation itself wasn't tested. At the same structures, 31 r²SCAN barriers differed in VASP by 0.05 eV (root mean square; 6%). Against the RPA at the same structures, 36 barriers of defects with H were on average 12% lower in r²SCAN, and 7 to 8% in HSE06 and DD-PBE0, while HISS's scattered by 12%. For 24 of bare vacancies, the root mean square difference was 5% in HSE06 and DD-PBE0, 10% in r²SCAN and 14% in HISS.", "lab_check": "For H⁺ in crystalline In₂O₃, HSE06's diffusivity at 450 °C was 6 times the measured one, within our bar of 30 times, but its activation energy was 44% (0.21 eV) too high, which misses our bar of 25%. In amorphous InGaZnO₄, HSE06's diffusivity (a geometric mean of eight cells) was off from four measured ones by a factor of 12 (from the logarithms' root mean square), within the bar of 30, being about 12 times too low at 100 °C and 19 times too high at 400. Its activation energy was 54% (0.44 eV) over the slope through those four, which misses the bar of 25%, and the other methods' were 46 to 68% over. The search was widened after the first comparison, in which HSE06 had a factor of 14 and 61%. The four are from one study, by way of a later paper's figure, of films rich in H whose ratio we took to be 1:1:1, and don't lie on one line: deuterium's slope up to 200 °C is 0.89 eV, and H's from 300 °C is 1.29. In crystalline ZnO, where we set no bar as measured slopes disagree, HSE06's diffusivity at 300 °C was about 85 times two measured ones, which traps may lower. Models of films' anneals and transistors' drift that were built on like calculations have missed their tests against measurements.", "cell": {"name": "cell 3", "atoms": "In30 Ga6 Zn36 O90", "side_Å": 12.78, "film's_density_g/cm³": 6.14, "defects_per_cm³": "5e+20"}, "search": "408 relaxations and 380 tried hops (20 of them in the last stage) gave 388 minima and 283 saddles that were kept. Of those, 7 sites and 21 tops were converged at 540 eV and kept, which in r²SCAN at 300 °C have 99% of the defect's time and 72% of the resistance. The main ones are given.", "lowest_sites": [{"site": "O 147 (Zn3)", "hydrogen": [{"nearest_O_Å": 1.01, "next_O_Å": 1.58, "between_those_O_Å": 2.57, "nearest_O's_metals": "Zn at 1.99 Å (4 O), Zn at 2.00 Å (4 O), Zn at 2.08 Å (4 O)", "Bader_charge_e": 0.62}], "film's_change": {"furthest_move": "Zn by 0.79 Å", "move_over_0.5_Å": "1 Zn", "bonds_broken": "1 Zn–O", "bonds_made": "1 In–O and 1 Zn–O"}, "over_the_lowest_eV": {"r²SCAN": 0.0, "HSE06": 0.0, "DD-PBE0": 0.0, "HISS": 0.01, "HSE06, relaxed": 0.0}, "share_of_the_defect's_time_in_r²SCAN": {"100 °C": "99%", "400 °C": "79%"}}, {"site": "O 76 (In2Zn)", "hydrogen": [{"nearest_O_Å": 1.008, "next_O_Å": 1.56, "between_those_O_Å": 2.57, "nearest_O's_metals": "Zn at 2.02 Å (4 O), In at 2.15 Å (6 O), In at 2.29 Å (6 O)", "Bader_charge_e": 0.61}], "film's_change": {"furthest_move": "O by 0.99 Å", "move_over_0.5_Å": "3 O, 1 In and 1 Zn", "bonds_broken": "3 In–O and 2 Zn–O", "bonds_made": "3 In–O and 2 Zn–O"}, "over_the_lowest_eV": {"r²SCAN": 0.15, "HSE06": 0.08, "DD-PBE0": 0.07, "HISS": 0.0, "HSE06, relaxed": 0.09}, "share_of_the_defect's_time_in_r²SCAN": {"100 °C": "0%", "400 °C": "2%"}}], "lowest_way_across_in_r²SCAN": {"steps": 18, "sites": "O 133 (In3Zn), O 141 (InGaZn), O 147 (Zn3), O 92 (InZn3), O 89 (In2Zn), O 126 (In2Zn2), O 127 (In2Zn), O 102 (In2Ga), O 133 (In3Zn)"}, "limiting_steps": [{"step": "the proton turns on its O", "top": "a saddle", "sites": ["Zn3"], "H_moves_Å": 2.54, "film's_change": {"furthest_move": "Zn by 0.72 Å", "move_over_0.5_Å": "1 Zn and 1 O", "bonds_made": "1 Zn–O"}, "hydrogen": [{"nearest_O_Å": 0.969, "next_O_Å": 2.35, "between_those_O_Å": 2.86, "nearest_O's_metals": "Zn at 2.02 Å (4 O), Zn at 2.04 Å (4 O), Zn at 2.04 Å (4 O)", "Bader_charge_e": 0.54}], "atoms_within_3.5_Å_of_the_moving_H_xyz": "H 0.00 0.00 0.00; O 0.63 -0.53 -0.51; Zn 1.79 0.21 0.96; Zn -1.11 -0.74 -1.55; O -2.06 -1.10 0.27; O 0.42 -0.15 2.42; O -1.53 1.12 -1.60; O 1.58 2.02 0.15; Ga -1.46 -0.52 2.11; Zn 0.89 -2.55 -0.32; Ga -2.16 1.79 0.04; O -2.02 1.26 1.80; O -1.00 -2.42 2.28", "imaginary_wavenumber_cm⁻¹": 297, "over_the_lowest_site_eV": {"r²SCAN": 1.31, "HSE06": 1.28, "DD-PBE0": 1.28, "HISS": 1.24, "HSE06, relaxed": 1.29}, "prefactor_from_r²SCAN's_lowest_site_THz": {"100 °C": 8.4, "200 °C": 10.0, "300 °C": 12.0, "400 °C": 13.0}, "share_of_the_network's_resistance_in_r²SCAN": {"100 °C": "16%", "400 °C": "5%"}}, {"step": "the proton turns on its O", "top": "a saddle", "sites": ["In2Zn2"], "H_moves_Å": 1.69, "film's_change": {"furthest_move": "O by 0.66 Å", "move_over_0.5_Å": "1 O", "bonds_broken": "1 Zn–O", "bonds_made": "1 Zn–O"}, "hydrogen": [{"nearest_O_Å": 0.965, "next_O_Å": 2.15, "between_those_O_Å": 2.72, "nearest_O's_metals": "In at 2.08 Å (6 O), In at 2.10 Å (6 O)", "Bader_charge_e": 0.56}], "atoms_within_3.5_Å_of_the_moving_H_xyz": "H 0.00 0.00 0.00; O 0.60 0.41 -0.64; Zn 0.22 -0.64 2.02; O 0.46 -2.02 0.58; O -0.06 1.33 2.05; In -0.49 0.14 -2.41; In 1.84 1.80 0.29; O -1.91 -1.33 -1.46; Zn 2.23 -1.65 -0.20; O -2.69 0.74 0.09; Zn -2.66 -1.16 0.39; Zn -0.47 -2.68 -1.09; O -1.63 -1.38 2.08; Zn -2.02 1.55 1.63; O 3.13 0.03 0.61; O -0.71 2.22 -2.41; O 0.10 -1.96 -2.85", "imaginary_wavenumber_cm⁻¹": 410, "over_the_lowest_site_eV": {"r²SCAN": 1.2, "HSE06": 1.14, "DD-PBE0": 1.13, "HISS": 1.01, "HSE06, relaxed": 1.14}, "prefactor_from_r²SCAN's_lowest_site_THz": {"100 °C": 1.9, "200 °C": 2.3, "300 °C": 2.7, "400 °C": 3.0}, "share_of_the_network's_resistance_in_r²SCAN": {"100 °C": "6%", "400 °C": "15%"}}, {"step": "the proton turns on its O", "top": "a saddle", "sites": ["In2Zn"], "H_moves_Å": 2.42, "film's_change": {"furthest_move": "O by 0.46 Å"}, "hydrogen": [{"nearest_O_Å": 0.965, "next_O_Å": 2.24, "between_those_O_Å": 3.05, "nearest_O's_metals": "Zn at 2.00 Å (4 O), In at 2.21 Å (6 O)", "Bader_charge_e": 0.54}], "atoms_within_3.5_Å_of_the_moving_H_xyz": "H 0.00 0.00 0.00; O -0.09 0.68 -0.68; Zn -1.95 0.01 -1.01; O 1.13 -1.89 0.44; In 1.74 0.03 1.43; O -1.72 -1.83 -0.32; Ga -0.08 -2.47 -0.95; O 0.14 -0.29 2.68; In 0.80 2.69 -0.44; O 1.28 2.10 1.56; O -2.91 0.41 0.59; O 1.17 -2.11 -2.26; O 3.31 -0.04 -0.06; Zn -2.78 -1.31 1.50; O 1.73 0.73 -2.92", "imaginary_wavenumber_cm⁻¹": 440, "over_the_lowest_site_eV": {"r²SCAN": 1.23, "HSE06": 1.18, "DD-PBE0": 1.17, "HISS": 1.09, "HSE06, relaxed": 1.18}, "prefactor_from_r²SCAN's_lowest_site_THz": {"100 °C": 8.1, "200 °C": 9.8, "300 °C": 11.0, "400 °C": 13.0}, "share_of_the_network's_resistance_in_r²SCAN": {"100 °C": "9%", "400 °C": "13%"}}, {"step": "the proton moves to another O, with its O–H bond whole at the top", "top": "a saddle", "sites": ["In2Ga", "In3Zn"], "H_moves_Å": 1.93, "film's_change": {"furthest_move": "In by 0.97 Å", "move_over_0.5_Å": "3 In and 4 O", "bonds_broken": "2 In–O", "bonds_made": "3 In–O and 2 Zn–O"}, "hydrogen": [{"nearest_O_Å": 1.004, "next_O_Å": 1.62, "between_those_O_Å": 2.49, "nearest_O's_metals": "In at 2.10 Å (5 O), In at 2.11 Å (5 O)", "Bader_charge_e": 0.62}], "atoms_within_3.5_Å_of_the_moving_H_xyz": "H 0.00 0.00 0.00; O 0.22 0.23 -0.95; O 0.07 0.60 1.50; In 1.40 1.80 -0.23; O -0.91 -2.08 -0.44; In -1.76 0.48 -1.62; In 1.04 -2.55 0.20; Ga -1.16 0.26 2.83; O -3.17 0.30 0.00; In 1.77 0.90 2.69; Zn -2.12 -2.42 1.00; O 3.03 1.19 0.94; O -2.12 2.53 -1.15", "imaginary_wavenumber_cm⁻¹": 52, "over_the_lowest_site_eV": {"r²SCAN": 1.32, "HSE06": 1.24, "DD-PBE0": 1.24, "HISS": 1.15, "HSE06, relaxed": 1.24}, "prefactor_from_r²SCAN's_lowest_site_THz": {"100 °C": 3.2, "200 °C": 4.0, "300 °C": 4.6, "400 °C": 5.0}, "share_of_the_network's_resistance_in_r²SCAN": {"100 °C": "4%", "400 °C": "4%"}, "sets_the_barrier_in": ["r²SCAN"]}, {"step": "the proton moves to another O, with its O–H bond whole at the top", "top": "a saddle", "sites": ["In2Ga", "In3Zn"], "H_moves_Å": 1.93, "film's_change": {"furthest_move": "In by 0.98 Å", "move_over_0.5_Å": "3 In and 5 O", "bonds_broken": "2 In–O and 1 Zn–O", "bonds_made": "4 In–O and 2 Zn–O"}, "hydrogen": [{"nearest_O_Å": 1.012, "next_O_Å": 1.56, "between_those_O_Å": 2.46, "nearest_O's_metals": "In at 2.10 Å (5 O), In at 2.11 Å (5 O)", "Bader_charge_e": 0.62}], "atoms_within_3.5_Å_of_the_moving_H_xyz": "H 0.00 0.00 0.00; O 0.22 0.19 -0.97; O 0.03 0.55 1.46; In 1.40 1.79 -0.30; O -0.93 -2.12 -0.49; In -1.76 0.43 -1.65; In 1.02 -2.59 0.14; Ga -1.19 0.21 2.79; O -3.18 0.28 -0.03; In 1.73 0.87 2.64; O 3.01 1.18 0.89; Zn -2.13 -2.48 0.95; O -2.12 2.49 -1.18", "imaginary_wavenumber_cm⁻¹": 45, "over_the_lowest_site_eV": {"r²SCAN": 1.33, "HSE06": 1.24, "DD-PBE0": 1.23, "HISS": 1.12, "HSE06, relaxed": 1.24}, "prefactor_from_r²SCAN's_lowest_site_THz": {"100 °C": 2.1, "200 °C": 2.7, "300 °C": 3.1, "400 °C": 3.3}, "share_of_the_network's_resistance_in_r²SCAN": {"100 °C": "2%", "400 °C": "2%"}, "sets_the_barrier_in": ["HSE06", "DD-PBE0", "HSE06, relaxed"]}, {"step": "the proton moves to another O", "top": "a saddle", "sites": ["In2Zn2", "In2Zn"], "H_moves_Å": 1.55, "film's_change": {"furthest_move": "O by 0.91 Å", "move_over_0.5_Å": "1 O", "bonds_made": "1 In–O"}, "hydrogen": [{"nearest_O_Å": 1.181, "next_O_Å": 1.28, "between_those_O_Å": 2.39, "nearest_O's_metals": "Zn at 1.95 Å (4 O), Zn at 2.03 Å (4 O), In at 2.05 Å (6 O)", "Bader_charge_e": 0.6}], "atoms_within_3.5_Å_of_the_moving_H_xyz": "H 0.00 0.00 0.00; O -1.13 -0.15 0.31; O 0.97 -0.01 -0.83; Zn -0.80 -0.75 -1.60; In 2.39 -0.66 0.69; In -1.88 1.74 0.59; O 1.07 -0.95 2.25; Zn -1.76 -1.88 0.97; O -0.20 2.74 -0.22; In 1.71 1.99 -0.94; O -0.83 -2.53 -0.88; O 2.21 1.48 1.16; Zn 0.72 0.88 2.76; O -0.78 2.15 2.44; O -1.23 0.26 -3.15; O 2.04 -2.71 -0.06", "imaginary_wavenumber_cm⁻¹": 895, "over_the_lowest_site_eV": {"r²SCAN": 1.26, "HSE06": 1.2, "DD-PBE0": 1.2, "HISS": 1.17, "HSE06, relaxed": 1.18}, "prefactor_from_r²SCAN's_lowest_site_THz": {"100 °C": 890.0, "200 °C": 480.0, "300 °C": 330.0, "400 °C": 260.0}, "share_of_the_network's_resistance_in_r²SCAN": {"100 °C": "0%", "400 °C": "1%"}, "sets_the_barrier_in": ["HISS"]}], "long-range_barrier_eV": {"r²SCAN": 1.32, "HSE06": 1.24, "DD-PBE0": 1.23, "HISS": 1.17, "HSE06, relaxed": 1.24}, "its_range_across_methods": {"eV": 0.15, "percent_of_their_mean": 12}, "that_barrier_plus_the_lowest_site's_formation_energy_eV": {"r²SCAN": -0.3, "HSE06": -0.17, "DD-PBE0": 0.15, "HISS": 0.15, "HSE06, relaxed": -0.14}, "level_(+1/−1)_between_the_lowest_forms,_with_H⁻_alone_at_−1,_from_the_conduction_edge_eV": {"r²SCAN": 1.22, "HSE06": 1.09, "DD-PBE0": 0.76, "HISS": 0.73, "HSE06, relaxed": 1.05}, "that_level_with_the_lower_of_H⁻_and_a_hydroxyl_beside_two_trapped_electrons_eV": {"r²SCAN": 0.85, "HSE06": 0.73, "DD-PBE0": 0.41, "HISS": 0.45, "HSE06, relaxed": 0.71}, "methods_agree_on_that_one's_sign": true, "diffusivity": {"100 °C": {"log10_of_D_in_cm²/s": {"r²SCAN": -18.5, "HSE06": -17.9, "DD-PBE0": -17.8, "HISS": -17.2, "HSE06, relaxed": -17.9}, "range_in_decades": 1.3, "log10_of_D_at_the_edge": "the same", "proton's_over_deuteron's_in_r²SCAN": 1.5}, "200 °C": {"log10_of_D_in_cm²/s": {"r²SCAN": -14.7, "HSE06": -14.3, "DD-PBE0": -14.3, "HISS": -13.9, "HSE06, relaxed": -14.3}, "range_in_decades": 0.8, "log10_of_D_at_the_edge": "the same", "proton's_over_deuteron's_in_r²SCAN": 1.4}, "300 °C": {"log10_of_D_in_cm²/s": {"r²SCAN": -12.3, "HSE06": -12.0, "DD-PBE0": -12.0, "HISS": -11.8, "HSE06, relaxed": -12.0}, "range_in_decades": 0.5, "log10_of_D_at_the_edge": "the same", "proton's_over_deuteron's_in_r²SCAN": 1.3}, "400 °C": {"log10_of_D_in_cm²/s": {"r²SCAN": -10.6, "HSE06": -10.4, "DD-PBE0": -10.4, "HISS": -10.3, "HSE06, relaxed": -10.4}, "range_in_decades": 0.4, "log10_of_D_at_the_edge": "the same", "proton's_over_deuteron's_in_r²SCAN": 1.3}}, "Arrhenius_fit_of_D": {"activation_energy_eV": {"r²SCAN": 1.3, "HSE06": 1.25, "DD-PBE0": 1.24, "HISS": 1.15, "HSE06, relaxed": 1.25}, "log10_of_D0_in_cm²/s": {"r²SCAN": -0.9, "HSE06": -1.0, "DD-PBE0": -1.1, "HISS": -1.7, "HSE06, relaxed": -1.0}}, "notes": ["The defect was undone at 63 minima of charge +1, and the film gained under 0.05 eV at each."], "run_times": ["rough r²SCAN relaxations of a search, in our DFT code, 64 runs (162 atoms): 40 to 301 s each on 4 vCPUs (AMD EPYC, Intel Xeon).", "rough r²SCAN searches for saddles, from guesses or nudged elastic bands, with their descents, in our DFT code, 120 runs (163 atoms): 495 to 4,028 s each on 4 vCPUs (AMD EPYC, Intel Xeon).", "rough r²SCAN nudged elastic bands with twice the images, and their saddles and descents, in our DFT code (163 atoms): 799 s on 8 vCPUs (AMD EPYC).", "rough r²SCAN searches for saddles, from guesses or nudged elastic bands, with their descents, in our DFT code, 20 runs (163 atoms): 77 to 985 s each on 8 vCPUs (AMD EPYC, Intel Xeon).", "rough r²SCAN relaxations of a search, in our DFT code, 5 runs (162 atoms): 51 to 124 s each on 8 vCPUs (AMD EPYC, Intel Xeon).", "r²SCAN relaxation and single point, in our DFT code, 7 runs (163 atoms): 12 to 17 s each on one H200.", "single points in HSE06, DD-PBE0, HISS, with the search for lower states, in our DFT code, 19 runs (163 atoms): 36 to 57 s each on one H200.", "HSE06 relaxation and single point, in our DFT code, 7 runs (163 atoms): 20 to 27 s each on one H200.", "the whole cell's rough r²SCAN force constants, by finite differences, in our DFT code, 19 runs (163 atoms): 117 to 167 s each on one H200.", "r²SCAN saddle search and single point, in our DFT code, 12 runs (163 atoms): 13 to 20 s each on one H200.", "HSE06 saddle search and single point, in our DFT code, 12 runs (163 atoms): 27 to 38 s each on one H200.", "the molecule H₂ in each method, in our DFT code (2 atoms): 73 s on one H200.", "r²SCAN saddle search and single point, in our DFT code, 9 runs (163 atoms): 207 to 460 s each on 8 vCPUs (AMD EPYC, Intel Xeon).", "single points in HSE06, DD-PBE0, HISS, with the search for lower states, in our DFT code, 9 runs (163 atoms): 38 to 57 s each on one H100.", "HSE06 saddle search and single point, in our DFT code, 9 runs (163 atoms): 29 to 54 s each on one H100.", "the whole cell's rough r²SCAN force constants, by finite differences, in our DFT code, 9 runs (163 atoms): 128 to 172 s each on one H100."]}